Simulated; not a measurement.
{"material": "amorphous Ni₆₄B₃₆", "nominal_atomic_percent": {"B": 36.0, "Ni": 64.0}, "how_its_cells_were_made": "The learned potential PET-MAD-S 1.6 cooled 6 melts of about 100 atoms (starting temperature 2300 to 2600 K) at 63 to 72 K/ps, with its pressure corrected to DFT's, to 45% of their starting temperature, and then to 300 K in a few ps. VASP, in r²SCAN at one k-point, without spin, then relaxed each glass's atoms and volume at 0 K. So fast a quench leaves more disorder than a real glass has, and the composition may really crystallise or unmix.", "cell": "Number 4 of 6. One cell's values scatter about the glass's.", "atoms_in_the_cell": {"B": 36, "Ni": 64}, "structure": {"method": "A learned potential's quench, relaxed in r²SCAN by VASP.", "cubic_cell_side_angstrom": 9.599, "positions_angstrom": {"B": [[1.99, 1.8, 0.37], [1.92, 2.64, 6.17], [8.33, 5.4, 2.47], [9.43, 4.72, 5.16], [8.34, 1.97, 6.12], [6.32, 8.66, 1.03], [6.58, 3.18, 1.73], [3.41, 5.78, 0.72], [0.15, 6.58, 2.43], [5.24, 6.6, 3.54], [3.16, 0.47, 3.05], [7.41, 8.11, 7.54], [8.45, 1.32, 9.12], [2.71, 5.87, 5.54], [1.73, 8.22, 9.24], [5.03, 2.44, 1.41], [3.98, 3.31, 8.11], [3.03, 3.49, 3.56], [8.89, 1.11, 3.05], [1.94, 7.52, 5.92], [3.93, 6.19, 2.39], [1.22, 3.24, 1.53], [0.79, 4.54, 8.35], [0.53, 0.51, 4.34], [4.66, 9.0, 0.73], [7.68, 7.89, 5.53], [9.41, 6.05, 8.51], [6.21, 0.59, 4.09], [5.65, 3.95, 5.07], [7.84, 3.02, 0.14], [6.26, 5.42, 8.8], [9.2, 9.6, 1.42], [4.37, 8.38, 7.17], [5.34, 2.19, 7.62], [8.31, 4.12, 3.78], [2.1, 8.62, 2.82]], "Ni": [[1.05, 1.17, 2.24], [0.44, 4.73, 3.2], [7.66, 6.81, 9.07], [5.76, 3.42, 9.28], [4.17, 0.73, 6.95], [1.69, 6.76, 3.98], [5.08, 0.66, 2.25], [4.86, 2.71, 3.65], [7.36, 2.33, 7.81], [2.26, 8.93, 7.36], [7.65, 3.9, 5.62], [6.43, 8.09, 3.96], [8.51, 6.4, 4.28], [6.18, 1.91, 5.73], [0.81, 5.91, 6.49], [3.13, 2.3, 1.98], [7.4, 0.01, 2.43], [2.3, 1.93, 7.95], [4.14, 8.13, 2.72], [4.11, 7.51, 5.15], [8.84, 3.01, 1.94], [1.85, 4.2, 4.97], [6.09, 6.01, 5.3], [5.73, 6.89, 7.53], [2.45, 4.78, 2.23], [3.96, 2.94, 5.97], [3.68, 7.83, 9.13], [0.68, 0.39, 9.28], [7.19, 4.89, 0.96], [4.04, 5.1, 4.21], [7.64, 7.22, 1.98], [4.19, 1.53, 9.41], [0.11, 7.7, 0.73], [7.95, 9.09, 9.59], [4.75, 4.42, 1.66], [2.37, 1.84, 4.38], [9.49, 2.53, 4.46], [2.49, 3.83, 0.01], [8.13, 4.51, 8.36], [8.38, 0.24, 7.32], [5.41, 6.8, 0.9], [0.17, 3.42, 6.78], [0.08, 8.56, 3.06], [8.1, 0.37, 4.84], [4.41, 0.38, 4.63], [2.76, 9.52, 1.03], [0.75, 1.02, 6.23], [6.51, 4.76, 3.31], [6.66, 1.41, 0.56], [8.07, 6.33, 6.71], [3.28, 6.68, 7.15], [0.1, 7.89, 7.94], [6.13, 8.98, 6.19], [0.07, 8.26, 5.58], [1.84, 6.19, 8.96], [2.18, 7.12, 1.59], [0.11, 5.13, 0.8], [2.51, 4.36, 7.26], [0.24, 2.8, 9.29], [7.21, 2.28, 3.47], [4.3, 5.26, 8.74], [5.75, 4.26, 7.06], [2.19, 9.08, 4.7], [5.73, 9.16, 8.61]]}}, "density": {"method": "The volume that VASP's r²SCAN gave after the learned potential's quench.", "known_error": "Against 31 measured amorphous metals it was 3% high on average, and its root-mean-square error in a change was 9%.", "g_per_cm3": 7.78}, "resistivity": {"method": "Calculated by the Kubo–Greenwood formula, in r²SCAN without spin, by our plane-wave PAW DFT code, at 500 eV on a shifted 3×3×3 mesh. The formula's delta function is broadened to a half-width of 0.1 eV at 1/e of its height. The conductivity is averaged over the axes. The structure is VASP's relaxed one, with no thermal motion, so the temperature enters only by the Fermi function. Spin–orbit coupling, localisation beyond the cell, and a real sample's impurities, voids and surfaces are left out.", "known_error": "It narrowly missed our bar on 93 measured amorphous metals with under 40% of Mn, Fe and Co. It was about 10% low on average, and the root-mean-square error of the logarithm was 26% (32% among films), against 53% for one constant. By a split made afterwards, the 71 that are based on transition metals give 21% against 28%, with 83% of clearly different pairs in the right order, where our bar is 85%. All ten that measure over 300 µΩ cm came out at 0.4 to 0.7 of that. Only one of the 93 held nitrogen, and none was a boride or phosphide of an early transition metal.", "at_300_k_microohm_cm": 136.0, "at_other_broadenings_microohm_cm": {"0.05 eV": 141.0, "0.2 eV": 136.0, "0.4 eV": 143.0}, "notes_on_the_results": {"cautions": ["Among the checked alloys that were calculated at 100 to 200 µΩ cm, one constant did as well as this method (22%), so a small difference from another such alloy may not be real."]}}, "density_of_states": {"method": "Our sums over the same levels, in r²SCAN without spin, by our plane-wave PAW DFT code, each broadened by exp(−x²/s²) with s = 0.15 eV, and counting both spins.", "known_error": "It wasn't checked against measurements. A measured Sommerfeld coefficient is larger than the bare one, by the electrons' coupling to vibrations and spins.", "at_the_fermi_level_per_ev_and_atom": 0.45}, "run_times": ["r²SCAN ground state and Kubo–Greenwood sums in our DFT code (100 atoms): 113 s on 16 vCPUs (AMD EPYC)."]}